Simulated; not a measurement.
{"formula": "TiRuOsSi", "space_group": "F-43m", "property": "Mössbauer parameters", "of": {"nucleus": "189Os"}, "method": {"name": "r²SCAN", "program": "dft", "known_error": "In our tests its isomer shifts missed 5 measured ones by 0.18 mm/s on average, of a range of 5.3."}, "notes": ["The parameters are for atoms at rest. They are calculated with harder PAW data than usual. Velocities are for the γ ray of 36.2 keV.", "The isomer shift is against a source of ¹⁸⁹Ir, from the density at the nucleus by a straight line that is fitted to the measured shifts of 5 sites. So few sites, none of them in an alloy, make the known error itself unsure, and three of them are complex ions, which we calculated in salts of our own choice.", "The values leave out spin–orbit coupling.", "The remaining notes are on the crystal's structure and ground state.", "In an intermetallic compound, boride, carbide or silicide of a transition metal, the gap in r²SCAN can be too wide as well as too narrow."], "values": {"sites": {"Os": {"isomer_shift_mm_per_s": 0.32, "quadrupole_coupling_mm_per_s": 0}}}, "structure": {"cell": {"a": 5.983}, "sites": [["Ti", "4a", 0, 0, 0], ["Ru", "4c", 0.25, 0.25, 0.25], ["Os", "4d", 0.75, 0.75, 0.75], ["Si", "4b", 0.5, 0.5, 0.5]], "relaxed_in": "r²SCAN", "starting_structure": "a calculated one from the Open Quantum Materials Database"}, "ground_state": {"method": "r²SCAN", "program": "dft", "energy_above_hull_meV_per_atom": 0, "magnetic_order": "none"}, "notes_on_the_results": {"notes": ["By Löwdin's projections, Os's d orbitals hold 7.23 electrons. These counts move charge from anions to cations, so they compare only between sites with like neighbours, and to about 0.03 electron."]}, "run_times": {"this_property": ["r²SCAN single point with electric field gradients, 2 runs (4 atoms, 800 eV cutoff): 21 s (19×19×19 k-mesh) and 27 s (27×27×27 k-mesh) on 4 vCPUs.", "r²SCAN single point (4 atoms, 16×16×16 k-mesh): 22 s on 4 vCPUs (Intel Xeon).", "Together these used 4.7 vCPU-minutes."]}}